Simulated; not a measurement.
{"formula": "In3Si23", "space_group": "Pm-3n", "property": "plasma frequency and Fermi velocity", "method": {"name": "r²SCAN", "program": "The DFT code and BoltzTraP2 26.3.1", "known_error": "In our tests on 28 metals, its plasma frequencies missed the measured ones by 13% in the median and were mostly too high, most of all in the magnets Fe and FeSn, at 1.7 and 2.6 times the measured."}, "notes": ["BoltzTraP2 interpolated the bands from 440 irreducible k-points. The sums over the Fermi surface are at 300 K, without spin–orbit coupling. The plasma frequency is Drude's, unscreened. All electrons are taken to have one mean free path λ, which isn't calculated. Correlations that make electrons heavier are left out."], "structure": {"cell": {"a": 10.189}, "sites": [["In", "6c", 0.25, 0, 0.5], ["Si", "6d", 0.25, 0.5, 0], ["Si", "16i", 0.1842, 0.1842, 0.1842], ["Si", "24k", 0, 0.1173, 0.3074]], "relaxed_in": "r²SCAN", "starting_structure": "a calculated one from the Alexandria database"}, "values": {"plasma_frequency_eV": 2.28, "rms_fermi_velocity_1e5_m_per_s": 4.37, "resistivity_times_mean_free_path_1e-16_ohm_m2": 44.0}, "ground_state": {"method": "r²SCAN", "program": "dft", "energy_above_hull_meV_per_atom": 126, "magnetic_order": "none"}, "notes_on_the_results": {"notes": ["On their own k-mesh, these sums have 0.21 states per eV and atom at the Fermi level."]}, "run_times": {"this_property": ["r²SCAN single point with band energies, 11 runs (52 atoms, 54 k-points): from 19 s (bands at 10 k-points) to 3.3 min (bands at 440 k-points) on 16 vCPUs (AMD EPYC), summing to 21 min.", "BoltzTraP2, band interpolation and Boltzmann transport, 6 runs (52 atoms, 9 bands): from 2 s (10 irreducible k-points) to 5 s (440 irreducible k-points) on 4 vCPUs (AMD EPYC), summing to 17 s.", "Together these used 5.7 vCPU-hours."]}}